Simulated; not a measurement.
{"title": "Diffusion of La through MoSi₂, by Si vacancies", "series": ["Guests in MoSi₂, on the Si site", "La in silicides, on a non-metal's site"], "method": "Plane-wave PAW DFT in our DFT code, in a neutral periodic cell of the ideal crystal, of fixed size, at 0 K, with no zero-point energy or spin–orbit coupling. The learned potential PET-OMat-S 1.0 proposed starting structures, and gives none of the values. r²SCAN relaxed them with quicker settings: a 2×2×2 k-mesh, a smearing of 0.2 eV, coarser grids, larger cores for a host's late metals, and plane waves that fade out around 390 eV. r²SCAN's energies are single points at those structures, on a 5×5×5 mesh (interpolated from a coarser one) with that cutoff at 450 eV and a search for lower electronic and magnetic states, and are extrapolated from a smearing of 0.1 eV to none. PBEsol, RPBE and optB86b-vdW gave single points on the coarse mesh, with spin only where r²SCAN has moments and with those structures stretched to each one's own lattice, and take r²SCAN's correction for the mesh.", "search": "The potential found 12 forms and tried 49 paths between them. r²SCAN then made 10 relaxations, screened the saddles that could matter by single points, and made 5 climbing-image elastic bands, from bent starts. No saddle's vibrations were calculated. The search allows one vacancy, within 4.7 Å of the guest, and at most one host atom on a wrong site, so it leaves out clusters of vacancies. This is diffusion through the perfect lattice, while in a real film grain boundaries are often much faster.", "definitions": "The migration barrier is the highest saddle of the lowest path found on which the guest can travel without end, over the defect's lowest form. The pair has to travel as a whole, so the vacancy must also get round the guest, or leave it and come back. A binding energy is positive where the two attract. The activation energies are the highest saddle over the lone guest on its site, with and without the cost of making the vacancy, and hold at low temperature while few guests are paired. But where a vacancy costs less than the binding energy, most guests on these sites are paired in equilibrium, so the one with equilibrium vacancies counts from the pair, and equals the migration barrier. Clusters aren't allowed for. A guest that prefers another sort of site has to pay that difference too. A removed host atom goes to a reservoir at either of two limits. Each is where the host meets that pure element (body-centred cubic Mo; diamond-cubic Si) or, if that comes first, where the other element's vacancies cost nothing. Each method has its own limits, which are named as in r²SCAN. These are outer bounds, which ignore antisites, the host's other compounds and any that the guest would form. A relaxation volume is by how much the defect would swell the crystal at a fixed shape (which the bulk modulus also assumes), and directions are on the conventional cell's three axes.", "known_errors": "Against measurements, the main method's activation energies with equilibrium vacancies, taken at a pure element's chemical potential or midway between the two and not at these records' narrower limits, were 51% off on average (2.25 eV, and at worst 101% too high, for Mo in MoSi₂) for 10 cases in TiC, ZrC, NbC, NiAl, MoSi₂, TiSi₂, CoSi₂ and TiN, and 9 were too high. That misses our mark for the values. The other functionals erred alike. The cell's size and the search's limits explain a part. The rest, which wasn't tested, is probably that real samples are off stoichiometry, and diffuse by clusters of defects or along boundaries. So diffusion in a real film may be many decades faster. The barrier wasn't checked apart from the other terms. In tests, a final mesh 1.6 times as dense moved 9 barriers by 0.01 eV on average (0.4% of their size, and 0.03 eV at most), and 21 vacancies' formation energies by 0.03 eV on average (1.4% of their size, and 0.13 eV at most). Cells of twice the size moved 14 barriers by 0.09 eV on average (3.0% of their size, and 0.39 eV at most), and 12 vacancies' formation energies by 0.07 eV on average (2.3% of their size, and 0.29 eV at most). VASP in our DFT code's place moved 7 barriers by 0.01 eV on average (0.3% of their size, and 0.02 eV at most), and 4 vacancies' formation energies by 0.01 eV on average (0.3% of their size, and 0.02 eV at most). The search can miss a lower path or form. Of 53 routes that a test searched again, twice as hard and with other potentials, 4 ended with a saddle or a resting form over 0.1 eV lower, and 2 with one that much higher, by up to 23% of the barrier. Binding energies are less sure in proportion. The denser mesh moved 7 of them by 0.03 eV on average (9% of their size, and 0.06 eV at most), and the larger cells moved 10 by 0.04 eV (10%, and 0.14 eV at most).", "host": {"name": "MoSi₂", "structure": "tetragonal MoSi₂ type", "space_group": "I4/mmm (139)", "r²SCAN lattice constants, Å": [3.202, 3.202, 7.819], "r²SCAN bulk modulus, GPa": 219, "supercell": "192 sites, at least 15.01 Å from their images", "formation energy, eV per atom": {"r²SCAN": -0.47, "PBEsol": -0.6, "RPBE": -0.46, "optB86b-vdW": -0.46}, "r²SCAN mean Bader charges, e": {"Mo": 0.15, "Si": -0.08}, "r²SCAN chemical potentials, in eV from the pure elements'": {"Mo-rich": {"Mo": 0.0, "Si": -0.71}, "Si-rich": {"Mo": -1.41, "Si": 0.0}}}, "values": {"migration barrier, eV": {"r²SCAN": 1.94, "PBEsol": 1.89, "RPBE": 1.79, "optB86b-vdW": 1.79}, "binding energy of the lowest pair, eV": {"r²SCAN": 2.45, "PBEsol": 2.32, "RPBE": 2.24, "optB86b-vdW": 2.24}, "activation energy at a fixed concentration of vacancies, eV": {"r²SCAN": -0.51, "PBEsol": -0.43, "RPBE": -0.44, "optB86b-vdW": -0.45}, "r²SCAN binding energy of a pair 4.11 Å apart, partly with the quicker settings, eV": 0.17, "the path's highest hop that moves the guest": {"in which": "the guest moves 1.21 Å", "its top over the lowest pair, eV": {"r²SCAN": 0.12, "PBEsol": 0.11, "RPBE": 0.09, "optB86b-vdW": 0.11}}, "directions": "That barrier is for travel within the (0 0 1) plane or any equivalent. A vacancy that goes further than 4.7 Å from the guest wasn't tried, and might open more directions at that barrier.", "migration barrier in all three dimensions (an upper bound), eV": {"r²SCAN": 3.06, "PBEsol": 2.93, "RPBE": 2.78, "optB86b-vdW": 2.68}, "agreement": "r²SCAN, PBEsol, RPBE and optB86b-vdW put the migration barrier from 1.79 to 1.94 eV, a spread of 8% of r²SCAN's value."}, "rates": {"about": "Each is log₁₀ of a rate in s⁻¹, as ν exp(−E/kT) with that functional's energy. ν is 7.1 THz, the frequency in a sine-shaped well of the limiting hop's r²SCAN height, length and mass. That leaves out the entropy and the number of equivalent hops, which can add two or more decades, and an error of 0.1 eV is 0.75 decades at 400 °C.", "one pair's passages over the highest saddle": {"100 °C": {"r²SCAN": -13.4, "PBEsol": -12.7, "RPBE": -11.4, "optB86b-vdW": -11.3}, "400 °C": {"r²SCAN": -1.7, "PBEsol": -1.3, "RPBE": -0.6, "optB86b-vdW": -0.5}, "800 °C": {"r²SCAN": 3.7, "PBEsol": 4.0, "RPBE": 4.4, "optB86b-vdW": 4.5}}}, "the lowest form, in r²SCAN": {"form": "The guest lies off the sites, 0.73 Å from the nearest. Empty sites: Si (0.7 Å from the guest), Si (1.9 Å from the guest).", "guest's nearest atoms' distances, Å": {"Mo": [2.44, 2.63, 3.02, 3.02], "Si": [2.75, 2.75, 2.92, 2.92, 3.04, 3.06]}, "guest's Bader charge, e": 0.89, "guest's Bader volume, Å³": 18.0, "guest's moment, μB": 0.0, "relaxation volume, Å³": 12.9, "atoms around the guest (x y z from it, Å)": "Mo 0.48 -0.48 2.34; Mo -1.28 1.28 -1.91; Si 2.20 1.37 0.93; Si -1.37 -2.20 0.93; Si 0.36 2.86 -0.47; Si -2.86 -0.36 -0.47; Mo -1.28 -2.06 -1.80; Mo 2.06 1.28 -1.80; Si 2.05 -2.05 0.90; Si 0.40 -0.40 -3.01; Mo 2.01 -2.01 -1.76"}, "the highest saddle, in r²SCAN": {"on a hop in which": "an atom of Si moves 2.56 Å", "guest's nearest atoms' distances, Å": {"Mo": [2.48, 2.84, 2.87, 2.92, 2.95], "Si": [2.74, 2.75, 2.77, 2.79, 2.92, 3.17]}, "guest's Bader charge, e": 0.81, "guest's Bader volume, Å³": 17.2, "guest's moment, μB": 0.0, "relaxation volume, Å³": 16.5, "atoms around the guest (x y z from it, Å)": "Mo 0.13 -0.07 2.47; Si -1.82 -1.78 1.02; Si 1.85 1.73 1.08; Si -2.12 1.56 0.84; Si 1.84 -1.80 1.07; Mo -1.55 1.67 -1.70; Mo -1.54 -1.74 -1.69; Si 0.07 -0.04 -2.92; Mo 1.76 1.63 -1.67; Mo 1.75 -1.70 -1.66; Si 0.06 3.15 -0.31; Si 0.08 -3.22 -0.32; Si 3.26 -0.04 -0.33"}, "path": {"about": "Energies here are r²SCAN's with the quicker settings, over form A, which is the lowest with the final ones. These hops can be repeated without end, and each round advances the guest by 1.6 Å along [1 0 0] on average.", "forms": {"A": {"energy, eV": 0.0, "form": "The guest lies off the sites, 0.73 Å from the nearest. Empty sites: Si (0.7 Å from the guest), Si (1.9 Å from the guest)."}, "B": {"energy, eV": 1.89, "form": "The guest is on a site of Si, 0.3 Å from its centre. Empty site: Si (3.1 Å from the guest)."}}, "hops": [{"from": "A", "to": "B", "in which": "an atom of Si moves 2.56 Å", "top, eV": 1.95}, {"from": "B", "to": "A", "in which": "an atom of Si moves 2.56 Å", "top, eV": 1.95}, {"from": "A", "to": "A", "in which": "the guest moves 1.21 Å", "top, eV": 0.1}]}, "run_times": ["r²SCAN relaxation of the perfect supercell, in our DFT code (192 atoms): 129 s on 16 vCPUs (AMD EPYC).", "r²SCAN single points at the full cutoff, on the fine mesh with a search for lower electronic states, and on the coarse mesh, in our DFT code, 8 runs (191 to 192 atoms): 674 to 1,812 s each on 32 vCPUs (AMD EPYC, Intel Xeon).", "single points in PBEsol, RPBE, optB86b-vdW, in our DFT code, 4 runs (191 to 192 atoms): 216 to 3,136 s each on 8 vCPUs (AMD EPYC, AMD EPYC 9755).", "relaxations of a reference crystal or molecule in each functional, in our DFT code, 8 runs (1 to 8 atoms): 5 to 59 s each on 8 vCPUs (AMD EPYC).", "a search for forms and paths with the learned potential PET-OMat-S 1.0, which only proposes structures (191 atoms): 602 s on 8 vCPUs (Intel Xeon).", "a stretch of the search for the lowest path, which is many r²SCAN relaxations and elastic bands, in our DFT code, 3 runs (191 atoms): 2 to 3,156 s each on 16 vCPUs (AMD EPYC, Intel Xeon).", "a search for single sites' forms with the learned potential PET-OMat-S 1.0, which only proposes structures, 2 runs (191 to 192 atoms): 69 to 585 s each on 4 vCPUs (AMD EPYC, Intel Xeon).", "r²SCAN relaxations of one site, in our DFT code, 2 runs (191 to 192 atoms): 144 to 205 s each on 8 vCPUs (AMD EPYC)."]}